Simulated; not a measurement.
{"formula": "CuAlSe2", "space_group": "I-42d", "property": "core-level binding energy in X-ray photoemission", "of": {"line": "Cu 2p3/2"}, "method": {"name": "HSE06 without the valence electrons' spin–orbit coupling, with a core electron taken out of one atom in a supercell of 64 atoms, and the valence electrons relaxed (ΔSCF)", "program": "dft", "known_error": "In our tests without moments, this calculation in HSE06 put 15 measured lines of elements past Ti too low by 0.4 to 2.8 eV, so only differences between one element's crystals should be set against measurements."}, "notes": ["The hole leaves the supercell charged. The DFT code adds 0.27 eV for its periodic images, with the electrons' permittivity of 6.9 to 7.0 that it gives in r²SCAN.", "Counted from the valence band's top, an energy tells as much of that top as of the atom's charge, and a spectrum that is counted from the Fermi level would lie higher.", "The energies are the calculation's own, with no measured line to set their scale. In the supercell, the DFT code's search for a lower state of the electrons was off. Satellites, vibrations and surfaces are left out.", "The remaining notes are on the crystal's structure and ground state.", "r²SCAN puts Cu's and Ag's filled d levels too high, so such a compound's gap is typically 0.6 to 1.1 eV too narrow, and can close."], "values": {"binding_energy_from_the_valence_band_top_eV": 929.5, "counted_from": "the valence band's top"}, "structure": {"cell": {"a": 5.595, "c": 11.049}, "sites": [["Cu", "4a", 0, 0, 0], ["Al", "4b", 0, 0, 0.5], ["Se", "8d", 0.2526, 0.25, 0.125]], "relaxed_in": "r²SCAN", "starting_structure": "a measured one from the Crystallography Open Database"}, "ground_state": {"method": "r²SCAN", "program": "dft", "energy_above_hull_meV_per_atom": 0, "magnetic_order": "none"}, "notes_on_the_results": {"notes": ["The same calculation in plain r²SCAN gives 935.45 eV. Part of that difference is the core's own, and alike in all of the element's crystals."]}, "run_times": {"this_property": ["HSE06 single point (8 atoms, 72 k-points): 26 s on 16 vCPUs (AMD EPYC).", "r²SCAN DFPT permittivity and Born charges with their ground state (8 atoms, 147 k-points, 147-point k-mesh for the density and further k-points of its own for the field's response): 31 s on 16 vCPUs (Intel Xeon).", "pydefect, image-charge correction: 2 s on 4 vCPUs (AMD EPYC).", "HSE06 ΔSCF core-level binding energy from a ground state and a spin-polarised core-hole run (64 atoms, 9 k-points): 45 min on 32 vCPUs (AMD EPYC).", "r²SCAN single point (8 atoms, 72 k-points): 7 s on 4 vCPUs (AMD EPYC).", "r²SCAN ΔSCF core-level binding energy from a ground state and a spin-polarised core-hole run (64 atoms, 9 k-points): 2.4 min on 16 vCPUs (AMD EPYC).", "Together these used 25 vCPU-hours."]}}